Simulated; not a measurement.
{"formula": "Sr4ZrTi3O12", "space_group": "Pmmm", "property": "Bader charges", "method": {"name": "r²SCAN, with Bader's analysis of the density", "program": "our DFT code", "known_error": "In our tests on over 100 crystals, our DFT code's and VASP's mean charges of an element differed by 0.01 e in the median, and by about 0.3 e at most, in perchlorates, where our DFT code's match a calculation with all the electrons."}, "notes": ["Sites are numbered by element in the order of the structure's list, and are given only where an element's atoms differ by 0.05 e or more.", "A Bader charge is not an oxidation state: in a salt it's usually smaller, and in an alloy it also counts how the atoms share the space.", "Our own script averages the atoms' charges, and gives any maximum of the density on a bond between two like atoms of a non-metal or metalloid to those atoms.", "The remaining notes are on the crystal's structure and ground state.", "The gap in r²SCAN is typically 20 to 30% too narrow, by our tests."], "values": {"mean_charges_e": {"Sr": 1.63, "Zr": 2.63, "Ti": 2.34, "O": -1.35}, "charges_of_unlike_sites_e": {"O1": -1.41, "O2": -1.34, "O3": -1.34, "O4": -1.37, "O5": -1.33}, "mean_basin_volumes_Å3": {"Sr": 16.0, "Zr": 9.3, "Ti": 6.7, "O": 13.1}}, "structure": {"cell": {"a": 3.988, "b": 5.601, "c": 11.208}, "sites": [["Sr", "1a", 0, 0, 0], ["Sr", "1c", 0, 0, 0.5], ["Sr", "2r", 0, 0.5, 0.2606], ["Zr", "1f", 0.5, 0.5, 0], ["Ti", "1h", 0.5, 0.5, 0.5], ["Ti", "2s", 0.5, 0, 0.2549], ["O", "1e", 0, 0.5, 0], ["O", "1g", 0, 0.5, 0.5], ["O", "2q", 0, 0, 0.2584], ["O", "4v", 0.5, 0.2395, 0.1314], ["O", "4v", 0.5, 0.2527, 0.3773]], "relaxed_in": "r²SCAN", "starting_structure": "a calculated one from the Materials Project"}, "ground_state": {"method": "r²SCAN", "program": "our DFT code", "energy_above_hull_meV_per_atom": 26, "magnetic_order": "none"}, "run_times": {"this_property": ["Our DFT code, r²SCAN single point with Bader charges (20 atoms, 180 k-points): 37 s on 4 vCPUs (AMD EPYC)."]}}